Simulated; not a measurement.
{"formula": "MgH2P2O6·4H2O", "space_group": "P-1", "property": "spin–orbit splittings at the band edges", "method": {"name": "r²SCAN with spin–orbit coupling", "program": "dft", "known_error": "In our tests on 11 semiconductors with no atom heavier than tellurium, r²SCAN's split-off energies were typically 5% under the measured ones (in Carrier and Wei, arXiv:cond-mat/0403409), while its gaps are usually too narrow, and its spin splittings have had only one test against measurement (Sakano et al., arXiv:1205.3005)."}, "notes": ["The bands, and so the gap, were made self-consistent with spin–orbit coupling, with no atom moved.", "The crystal has an inversion, which with time reversal keeps every level twofold, so no band's spins are split.", "Coordinates of k are in the reciprocal axes of the conventional cell.", "The remaining notes are on the crystal's structure and ground state.", "The gap in r²SCAN+rVV10 is typically 20 to 30% too narrow, by our tests."], "values": {"r²SCAN_gap_without_the_coupling_eV": 6.08, "r²SCAN_gap_with_the_coupling_eV": 6.08, "valence_top_at": "zone-boundary point k = (0.5, −0.5, 0)", "conduction_bottom_at": "Γ", "valence_spin_splitting_meV": 0, "valence_spin_splitting_coefficient_α_eV_Å": 0, "conduction_spin_splitting_meV": 0, "conduction_spin_splitting_coefficient_α_eV_Å": 0}, "structure": {"cell": {"a": 5.077, "b": 6.478, "c": 7.066, "alpha": 112.04, "beta": 98.59, "gamma": 98.15}, "sites": [["Mg", "1a", 0, 0, 0], ["H", "2i", 0.2303, 0.3314, 0.8964], ["H", "2i", 0.2431, 0.4455, 0.1408], ["H", "2i", 0.3136, 0.8692, 0.261], ["H", "2i", 0.372, 0.2892, 0.5696], ["H", "2i", 0.5178, 0.0316, 0.2027], ["P", "2i", 0.0612, 0.6728, 0.5095], ["O", "2i", 0.1381, 0.8358, 0.7358], ["O", "2i", 0.1983, 0.2881, 0.6182], ["O", "2i", 0.2272, 0.3018, 0.021], ["O", "2i", 0.2799, 0.6751, 0.3857], ["O", "2i", 0.3249, 0.9709, 0.1886]], "relaxed_in": "r²SCAN+rVV10", "starting_structure": "a measured one from the Crystallography Open Database"}, "ground_state": {"method": "r²SCAN+rVV10", "program": "dft", "energy_above_hull_meV_per_atom": 37, "magnetic_order": "none"}, "notes_on_the_results": {"notes": ["Without the coupling, neither edge is a threefold level that lies clear of the other bands, so no split-off energy is given."]}, "run_times": {"this_property": ["r²SCAN single point (23 atoms, 45 k-points): 9 s on 4 vCPUs (AMD EPYC).", "r²SCAN single point (23 atoms, 200 k-points): 8 s on 16 vCPUs (AMD EPYC).", "r²SCAN single point with band energies, 2 runs (23 atoms, 45 k-points): 6 s (bands at 31 k-points) and 12 s (bands at 154 k-points) on 16 vCPUs (AMD EPYC).", "r²SCAN+SOC single point with band energies (23 atoms, 45 k-points, with a search for the band edges over many further k-points): 13 s on 16 vCPUs (AMD EPYC).", "Together these used 11 vCPU-minutes."]}}